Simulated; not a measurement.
{"formula": "CaNiGe2O6", "space_group": "P2_1/c", "property": "band gap", "method": {"name": "HSE06, without phonons or spin–orbit coupling", "program": "dft", "known_error": "In our tests on 44 magnetic insulators of 3d metals, HSE06 missed the measured gap, mostly an edge of absorption, by 0.7 eV on average, and was usually too wide."}, "notes": ["Excitations within a partly filled d shell can absorb light far below this gap.", "Coordinates of k are in the reciprocal axes of the conventional cell.", "The remaining notes are on the crystal's structure and ground state.", "r²SCAN+U can choose the wrong magnetic order, or give one to a crystal that really has none."], "caution": "The crystal's structure or ground state is in some doubt; see the notes after the results.", "structure": {"cell": {"a": 10.133, "b": 8.957, "c": 5.273, "beta": 103.32}, "sites": [["Ca", "4e", 0.2317, 0.0509, 0.033], ["Ni", "4e", 0.2608, 0.6642, 0.0363], ["Ge", "4e", 0.0159, 0.149, 0.3984], ["Ge", "4e", 0.4611, 0.1505, 0.6888], ["O", "4e", 0.0889, 0.5261, 0.8555], ["O", "4e", 0.1068, 0.2436, 0.6833], ["O", "4e", 0.1468, 0.669, 0.3047], ["O", "4e", 0.3739, -0.0027, 0.7539], ["O", "4e", 0.3628, 0.6542, 0.7449], ["O", "4e", 0.3964, 0.2003, 0.3546]], "relaxed_in": "r²SCAN+U (U = 2.4 eV on Ni)", "starting_structure": "a calculated one from the Materials Project"}, "values": {"band_gap_eV": 4.22, "gap_type": "direct", "valence_top_at": "Γ", "conduction_bottom_at": "Γ", "least_direct_gap_eV": 4.22, "sizes_of_the_largest_moments_within_atomic_spheres_μB": {"Ni": 1.71}}, "measured": ["Measured on CaNiGe2O6 (C2/c): ordered moment 2.09 μB (for Ni, 1.4 K, neutron powder diffraction)."], "ground_state": {"method": "r²SCAN+U", "program": "dft", "energy_above_hull_meV_per_atom": 22, "band_gap_eV": 3.16, "magnetic_order": "antiferromagnetic"}, "notes_on_the_results": {"notes": ["The valence bands are as high at the zone-boundary point k = (0.5, 0, 0), to within 0.01 eV.", "The remaining notes are on the crystal's structure and ground state.", "Started from a learned potential's guess instead, DFT relaxes the crystal into another form, with space group C2/c and 11.78 Å³ per atom, which is 16 meV per atom lower.", "Another structure of this formula, one from the Materials Project in space group C2/c, lies 16 meV per atom below the crystal."]}, "run_times": {"this_property": ["HSE06 single point with band energies (40 atoms, 16 k-points, bands at 4 k-points, spin-polarised): 2.0 min on 32 vCPUs (Intel Xeon)."]}}